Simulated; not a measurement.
{"series": "Wet etching of Sb(OH)₂–OSb(OH)₂, with 3 further water molecules", "what_changes": "the etchant", "about": "These values are gathered from the members' own records, and the series may have further members that aren't given here. A pair of members is compared in the methods that have both. The methods disagree on it if two put it in opposite orders, each by more than any stated margin, and it's otherwise too close to tell if one is within that margin. Signs are counted likewise. A percentage is null where the mean size is within the margin. Agreement between methods doesn't show that they're right.", "quantities": [{"quantity": "the free-energy barrier at 25 °C, in kJ/mol, as the largest rise from the separate reactants, their complex or an intermediate", "methods_and_checks": ["Each cluster is a free molecule, whose name gives the bond that breaks after a dash, or as atoms 1 and 2 of its SMILES, and one step's rate isn't a film's etch rate. The functionals' values are def2-TZVPD single points by PySCF 2.15.1, in SMD water unless another continuum is named, on B3LYP-D4's structures, which a learned potential proposed, and with B3LYP-D4's vibrations. Any CCSD(T) is Psi4 1.11's DLPNO, with MP2's correction to the basis limit and ωB97M-V's solvation. The separate reactants are the cluster alone, and the etchant with its waters, each at 1 mol/L but for water, which is pure. Every method's barrier is along the path whose top is the lowest found by ωB97M-V, though it may start from a minimum beside that path, and every method's highest free energy is on that same path, which needn't be the lowest by the other methods. These calculations missed their check against measurements. ωB97M-V's barriers are 13 kJ/mol (17%) off on average for molecules in water, and order 49 of 53 clearly different pairs rightly, but its differences are about as far off as the measured ones are large. Against films' etch rates it's 27 kJ/mol (30%) off for Si, Ge and their compounds, and 44 (54%) too low for metals' oxides. It orders only 24 of 35 clear pairs of films rightly, and wrongly makes nitride faster than silica in dilute HF, and Ge slower than Si in H₂O₂.", {"for": ["OH⁻", "H₃O⁺ (hydrolysis)"], "about": "Water's own path also runs in such a bath, so a barrier above water's doesn't mean that this etchant slows the step."}, {"for": ["H₃O⁺ (hydrolysis)"], "about": "H₃O⁺ has to stay beside the bond, and one of its own few waters attacks, so its barrier is probably higher than in a bath. "}, {"for": ["HF with H₃O⁺", "HCl"], "about": "The etchant's parts start together, and the cost of bringing them together from a dilute bath is left out."}], "members": [{"member": "water", "note": "Associative.", "ωB97M-V": 78.4, "PBE0-D3(BJ)": 62.6, "r²SCAN-D4": 51.2, "LC-ωPBE-D3(BJ)": 72.8, "ωB97M-V in C-PCM": 73.0}, {"member": "OH⁻", "note": "Associative.", "ωB97M-V": 26.1, "PBE0-D3(BJ)": 22.2, "r²SCAN-D4": 20.2, "LC-ωPBE-D3(BJ)": 28.3, "ωB97M-V in C-PCM": 29.6}, {"member": "H₃O⁺ (hydrolysis)", "note": "Associative.", "ωB97M-V": 26.1, "PBE0-D3(BJ)": 18.2, "r²SCAN-D4": 15.6, "LC-ωPBE-D3(BJ)": 24.4, "ωB97M-V in C-PCM": 42.0}, {"member": "HF", "note": "Associative. Its record lists a doubt.", "PBE0-D3(BJ)": 35.6, "r²SCAN-D4": 29.3, "LC-ωPBE-D3(BJ)": 40.6, "ωB97M-V in C-PCM": 36.6}, {"member": "F⁻", "note": "Associative.", "ωB97M-V": 66.0, "PBE0-D3(BJ)": 55.6, "r²SCAN-D4": 45.8, "LC-ωPBE-D3(BJ)": 68.1, "ωB97M-V in C-PCM": 43.7}, {"member": "HF₂⁻", "note": "Associative.", "ωB97M-V": 44.3, "PBE0-D3(BJ)": 35.3, "r²SCAN-D4": 30.1, "LC-ωPBE-D3(BJ)": 42.3, "ωB97M-V in C-PCM": 33.6}, {"member": "HF with H₃O⁺", "note": "Associative. Its zero leaves out the coming together of HF and H₃O⁺ from a dilute bath, whose free energy is +21 kJ/mol by ωB97M-V at 1 mol/L, from three waters round each. Its record lists a doubt.", "ωB97M-V": 18.2, "PBE0-D3(BJ)": 18.5, "r²SCAN-D4": 23.6, "LC-ωPBE-D3(BJ)": 19.7, "ωB97M-V in C-PCM": 47.7}, {"member": "H₃PO₄", "note": "Associative.", "ωB97M-V": 24.6, "PBE0-D3(BJ)": 16.9, "r²SCAN-D4": 18.7, "LC-ωPBE-D3(BJ)": 18.9, "ωB97M-V in C-PCM": 40.4}, {"member": "HCl", "note": "Associative. Its zero leaves out the coming together of Cl⁻ and H₃O⁺ from a dilute bath, whose free energy is +22 kJ/mol by ωB97M-V at 1 mol/L, from three waters round each.", "ωB97M-V": 27.7, "PBE0-D3(BJ)": 22.1, "r²SCAN-D4": 16.2, "LC-ωPBE-D3(BJ)": 25.4, "ωB97M-V in C-PCM": 23.5}, {"member": "H₂O₂, keeping its O–O bond", "note": "Associative.", "ωB97M-V": 75.6, "PBE0-D3(BJ)": 60.6, "r²SCAN-D4": 49.5, "LC-ωPBE-D3(BJ)": 74.2, "ωB97M-V in C-PCM": 73.3}]}, {"quantity": "the path's highest free energy above the separate reactants at 25 °C, in kJ/mol", "methods_and_checks": ["Each cluster is a free molecule, whose name gives the bond that breaks after a dash, or as atoms 1 and 2 of its SMILES, and one step's rate isn't a film's etch rate. The functionals' values are def2-TZVPD single points by PySCF 2.15.1, in SMD water unless another continuum is named, on B3LYP-D4's structures, which a learned potential proposed, and with B3LYP-D4's vibrations. Any CCSD(T) is Psi4 1.11's DLPNO, with MP2's correction to the basis limit and ωB97M-V's solvation. The separate reactants are the cluster alone, and the etchant with its waters, each at 1 mol/L but for water, which is pure. Every method's barrier is along the path whose top is the lowest found by ωB97M-V, though it may start from a minimum beside that path, and every method's highest free energy is on that same path, which needn't be the lowest by the other methods. These calculations missed their check against measurements. ωB97M-V's barriers are 13 kJ/mol (17%) off on average for molecules in water, and order 49 of 53 clearly different pairs rightly, but its differences are about as far off as the measured ones are large. Against films' etch rates it's 27 kJ/mol (30%) off for Si, Ge and their compounds, and 44 (54%) too low for metals' oxides. It orders only 24 of 35 clear pairs of films rightly, and wrongly makes nitride faster than silica in dilute HF, and Ge slower than Si in H₂O₂.", {"for": ["OH⁻", "H₃O⁺ (hydrolysis)"], "about": "Water's own path also runs in such a bath, so a barrier above water's doesn't mean that this etchant slows the step."}, {"for": ["H₃O⁺ (hydrolysis)"], "about": "H₃O⁺ has to stay beside the bond, and one of its own few waters attacks, so its barrier is probably higher than in a bath. "}, {"for": ["HF with H₃O⁺", "HCl"], "about": "The etchant's parts start together, and the cost of bringing them together from a dilute bath is left out."}], "members": [{"member": "water", "ωB97M-V": 78.4, "PBE0-D3(BJ)": 62.6, "r²SCAN-D4": 51.2, "LC-ωPBE-D3(BJ)": 72.8, "ωB97M-V in C-PCM": 73.0}, {"member": "OH⁻", "ωB97M-V": 26.1, "PBE0-D3(BJ)": 22.2, "r²SCAN-D4": 13.6, "LC-ωPBE-D3(BJ)": 28.3, "ωB97M-V in C-PCM": 15.4}, {"member": "H₃O⁺ (hydrolysis)", "ωB97M-V": 26.1, "PBE0-D3(BJ)": 17.3, "r²SCAN-D4": 14.3, "LC-ωPBE-D3(BJ)": 24.4, "ωB97M-V in C-PCM": 42.0}, {"member": "HF", "ωB97M-V": 38.8, "PBE0-D3(BJ)": 28.5, "r²SCAN-D4": 18.8, "LC-ωPBE-D3(BJ)": 33.5, "ωB97M-V in C-PCM": 30.6}, {"member": "F⁻", "ωB97M-V": 66.0, "PBE0-D3(BJ)": 55.6, "r²SCAN-D4": 45.8, "LC-ωPBE-D3(BJ)": 68.1, "ωB97M-V in C-PCM": 43.7}, {"member": "HF₂⁻", "ωB97M-V": 44.3, "PBE0-D3(BJ)": 35.3, "r²SCAN-D4": 30.1, "LC-ωPBE-D3(BJ)": 42.3, "ωB97M-V in C-PCM": 33.6}, {"member": "HF with H₃O⁺", "ωB97M-V": 18.2, "PBE0-D3(BJ)": 18.4, "r²SCAN-D4": 23.6, "LC-ωPBE-D3(BJ)": 19.7, "ωB97M-V in C-PCM": 47.7}, {"member": "H₃PO₄", "ωB97M-V": 24.6, "PBE0-D3(BJ)": 11.4, "r²SCAN-D4": 9.9, "LC-ωPBE-D3(BJ)": 18.9, "ωB97M-V in C-PCM": 40.4}, {"member": "HCl", "ωB97M-V": 12.5, "PBE0-D3(BJ)": 3.7, "r²SCAN-D4": 1.8, "LC-ωPBE-D3(BJ)": 11.7, "ωB97M-V in C-PCM": 23.4}, {"member": "H₂O₂, keeping its O–O bond", "ωB97M-V": 75.6, "PBE0-D3(BJ)": 60.6, "r²SCAN-D4": 49.5, "LC-ωPBE-D3(BJ)": 74.2, "ωB97M-V in C-PCM": 73.3}], "agreement": {"margin": 4.0, "all methods": {"on_each_member's_sign": {"agree": 9, "disagree": 0, "too_close_to_tell": 1}, "on_each_pair's_order": {"agree": 26, "disagree": 12, "too_close_to_tell": 7}}, "PBE0-D3(BJ) against ωB97M-V": {"on_each_member's_sign": {"agree": 9, "disagree": 0, "too_close_to_tell": 1}, "on_each_pair's_order": {"agree": 38, "disagree": 1, "too_close_to_tell": 6}, "mean_difference": -9.5, "mean_absolute_difference_as_percent_of_the_mean_size": 23.2, "mean_absolute_difference_in_changes_between_members_as_percent_of_their_mean_size": 19.7}, "r²SCAN-D4 against ωB97M-V": {"on_each_member's_sign": {"agree": 9, "disagree": 0, "too_close_to_tell": 1}, "on_each_pair's_order": {"agree": 36, "disagree": 4, "too_close_to_tell": 5}, "mean_difference": -15.2, "mean_absolute_difference_as_percent_of_the_mean_size": 39.6, "mean_absolute_difference_in_changes_between_members_as_percent_of_their_mean_size": 36.7}, "LC-ωPBE-D3(BJ) against ωB97M-V": {"on_each_member's_sign": {"agree": 10, "disagree": 0}, "on_each_pair's_order": {"agree": 40, "disagree": 0, "too_close_to_tell": 5}, "mean_difference": -1.67, "mean_absolute_difference_as_percent_of_the_mean_size": 6.9, "mean_absolute_difference_in_changes_between_members_as_percent_of_their_mean_size": 12.8}, "ωB97M-V in C-PCM against ωB97M-V": {"on_each_member's_sign": {"agree": 10, "disagree": 0}, "on_each_pair's_order": {"agree": 27, "disagree": 10, "too_close_to_tell": 8}, "mean_difference": 1.25, "mean_absolute_difference_as_percent_of_the_mean_size": 32.1, "mean_absolute_difference_in_changes_between_members_as_percent_of_their_mean_size": 66.6}}}, {"quantity": "the free energy of the whole reaction with the neutral reagent, between separate molecules with no explicit water at 25 °C, in kJ/mol", "methods_and_checks": ["Each cluster is a free molecule, whose name gives the bond that breaks after a dash, or as atoms 1 and 2 of its SMILES, and one step's rate isn't a film's etch rate. The functionals' values are def2-TZVPD single points by PySCF 2.15.1, in SMD water unless another continuum is named, on B3LYP-D4's structures, which a learned potential proposed, and with B3LYP-D4's vibrations. Any CCSD(T) is Psi4 1.11's DLPNO, with MP2's correction to the basis limit and ωB97M-V's solvation. The separate reactants are the cluster alone, and the etchant with its waters, each at 1 mol/L but for water, which is pure.", "Against eight measured equilibria, ωB97M-V's net reactions are 28 kJ/mol (109%) too favourable for the four in which HF replaces a borate's OH, and 6 (47%) off on average for the rest.", {"for": ["HF"], "about": "Against the NBS tables (Wagman et al., J. Phys. Chem. Ref. Data 11, Suppl. 2, 1982), ωB97M-V in SMD hydrates a lone HF 14 kJ/mol (43%) too weakly, and a water 4 kJ/mol (16%) too strongly, which by itself makes the side with HF too high."}], "members": [{"member": "water", "ωB97M-V": -3.6, "PBE0-D3(BJ)": -2.1, "r²SCAN-D4": -6.8, "LC-ωPBE-D3(BJ)": -0.3, "CCSD(T)": -3.6, "ωB97M-V in C-PCM": 4.5}, {"member": "HF", "ωB97M-V": -41.8, "PBE0-D3(BJ)": -38.1, "r²SCAN-D4": -45.4, "LC-ωPBE-D3(BJ)": -39.9, "CCSD(T)": -36.3, "ωB97M-V in C-PCM": -29.0}, {"member": "H₃PO₄", "ωB97M-V": -25.3, "PBE0-D3(BJ)": -26.2, "r²SCAN-D4": -27.1, "LC-ωPBE-D3(BJ)": -24.0, "CCSD(T)": -24.5, "ωB97M-V in C-PCM": -6.6}, {"member": "HCl", "ωB97M-V": -50.6, "PBE0-D3(BJ)": -55.9, "r²SCAN-D4": -55.6, "LC-ωPBE-D3(BJ)": -44.3, "CCSD(T)": -49.4, "ωB97M-V in C-PCM": -37.4}, {"member": "H₂O₂, keeping its O–O bond", "ωB97M-V": 5.0, "PBE0-D3(BJ)": 6.7, "r²SCAN-D4": -1.7, "LC-ωPBE-D3(BJ)": 10.0, "CCSD(T)": 4.2, "ωB97M-V in C-PCM": 13.8}], "agreement": {"margin": 4.0, "all methods": {"on_each_member's_sign": {"agree": 3, "disagree": 1, "too_close_to_tell": 1}, "on_each_pair's_order": {"agree": 10, "disagree": 0}}, "PBE0-D3(BJ) against ωB97M-V": {"on_each_member's_sign": {"agree": 4, "disagree": 0, "too_close_to_tell": 1}, "on_each_pair's_order": {"agree": 10, "disagree": 0}, "mean_difference": 0.14, "mean_absolute_difference_as_percent_of_the_mean_size": 10.4, "mean_absolute_difference_in_changes_between_members_as_percent_of_their_mean_size": 13.8}, "r²SCAN-D4 against ωB97M-V": {"on_each_member's_sign": {"agree": 3, "disagree": 0, "too_close_to_tell": 2}, "on_each_pair's_order": {"agree": 10, "disagree": 0}, "mean_difference": -4.06, "mean_absolute_difference_as_percent_of_the_mean_size": 16.1, "mean_absolute_difference_in_changes_between_members_as_percent_of_their_mean_size": 7.8}, "LC-ωPBE-D3(BJ) against ωB97M-V": {"on_each_member's_sign": {"agree": 4, "disagree": 0, "too_close_to_tell": 1}, "on_each_pair's_order": {"agree": 10, "disagree": 0}, "mean_difference": 3.56, "mean_absolute_difference_as_percent_of_the_mean_size": 14.1, "mean_absolute_difference_in_changes_between_members_as_percent_of_their_mean_size": 8.8}, "CCSD(T) against ωB97M-V": {"on_each_member's_sign": {"agree": 4, "disagree": 0, "too_close_to_tell": 1}, "on_each_pair's_order": {"agree": 10, "disagree": 0}, "mean_difference": 1.34, "mean_absolute_difference_as_percent_of_the_mean_size": 6.6, "mean_absolute_difference_in_changes_between_members_as_percent_of_their_mean_size": 9.2}, "ωB97M-V in C-PCM against ωB97M-V": {"on_each_member's_sign": {"agree": 4, "disagree": 0, "too_close_to_tell": 1}, "on_each_pair's_order": {"agree": 10, "disagree": 0}, "mean_difference": 12.3, "mean_absolute_difference_as_percent_of_the_mean_size": 48.8, "mean_absolute_difference_in_changes_between_members_as_percent_of_their_mean_size": 17.1}}}]}